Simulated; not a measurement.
{"material": "amorphous Si₃₈B₃₇H₂₅ at 2.259 g/cm³", "family": "covalent amorphous films", "design": {"base": "Si", "second": "H", "second_percent": 25, "third": "B", "third_percent": 37, "fourth": null, "fourth_percent": 0, "packing": 103}, "nominal_atomic_percent": {"B": 37.0, "H": 25.0, "Si": 38.0}, "method": "One cell of this glass, which learned potentials quenched from the melt and DFT then relaxed. One cell's values scatter about the glass's. Springs hindered gas molecules from forming while it was hot, and where there is Si they also hinder any O from bonding to C or H. The density is an input. So fast a quench leaves far more dangling bonds than a real film has, and the composition may really crystallise or unmix. VASP then calculated the cells in r²SCAN+rVV10 at one k-point, without spin. A cell counts as relaxed if no force is over 0.15 eV/Å. A learned potential proposes how the ions follow a strain or a field, and directions in which it slides are pinned. That can leave one cell's modulus a fifth too high. The moduli are Voigt's averages, an upper bound. Neighbours are counted within 0.4 Å of the sum of their covalent radii but not across four-membered rings, and their means are over the atoms other than hydrogen. The mean bond length averages each kind of bond's median, and leaves out bonds to hydrogen. The formation energy is from the elements' crystals and molecules, whose runs had their own cutoff and k-meshes, with no correction. The electrons' responses are plain r²SCAN's. The spectrum is of independent electrons on a finer mesh, with the empty bands raised by HSE06's shift. The index is at 633 nm, from ε∞ in a finite field, with that spectrum's dispersion. A defect's absorption can pull a cell's index below √ε∞.", "check_against_measurements": {"summary": "Against measurements on deposited films, at their measured densities, this method's mean error, and its root-mean-square error in a change, were: Young's modulus 15% high and 31% (9 cases, and 4 with no value); index 31% high and 76% (10 cases, and 7 with no value); dielectric constant κ 4% low and 23% (13 cases, and 1 with no value). Over amorphous materials of all sorts, they were 1% high and 2% for 50 bond lengths, and 1% high and 13% for 53 coordination numbers. The index did no better than predicting no change. No formation energy or thermal conductivity was compared.", "properties": {"Young's modulus": {"bar": "missed, with an error in a change of 31%, against a bar of 22% and 143% for predicting no change", "least_change_taken_as_resolved": "37%"}, "dielectric constant κ": {"bar": "missed, with an error in a change of 23%, against a bar of 15% and 40% for predicting no change", "least_change_taken_as_resolved": "27%"}, "mean bond length": {"bar": "missed, with an error in a change of 2.7% among films, against a bar of 2% and 22% for predicting no change", "least_change_taken_as_resolved": "4%"}, "mean coordination number": {"bar": "missed, with an error in a change of 13% (15% among films), against a bar of 10% and 69% for predicting no change", "least_change_taken_as_resolved": "17%"}}, "failed": {"refractive index": "an error in a change of 76%, against a bar of 3.5% and 18% for predicting no change"}}, "atoms_in_the_cell": {"B": 44, "H": 30, "Si": 46}, "density_g_per_cm3": 2.259, "youngs_modulus_gpa": 121.694, "mean_coordination": 4.956, "mean_bond_length_angstrom": 2.021, "formation_energy_ev_per_atom": 0.164, "pressure_gpa": 4.936, "bulk_modulus_gpa": 90.037, "shear_modulus_gpa": 47.733, "hse06_gap_between_levels_at_gamma_ev": 0.32, "failures": ["It gave no response to a field. Its ε∞ was very uneven or far too large, as a level in the gap can make it, and is left out."], "structure_from_the_learned_potential": {"cubic_cell_side_angstrom": 10.974, "positions_angstrom": {"B": [[3.07, 1.493, 3.127], [4.132, 2.249, 4.286], [9.343, 0.017, 3.071], [4.545, 6.296, 1.836], [2.15, 0.898, 5.743], [10.374, 8.479, 4.039], [7.823, 0.091, 2.244], [2.39, 2.177, 4.592], [3.54, 1.924, 5.891], [7.586, 9.185, 4.542], [1.718, 6.001, 1.853], [10.316, 9.583, 2.649], [10.046, 5.86, 10.072], [8.911, 8.168, 4.876], [3.0, 6.76, 4.237], [9.181, 10.301, 1.516], [9.336, 9.894, 4.534], [3.689, 0.181, 6.106], [4.928, 1.036, 5.242], [8.969, 8.512, 1.297], [1.643, 5.815, 3.602], [7.159, 5.631, 10.833], [6.873, 9.671, 2.919], [4.626, 0.785, 3.528], [10.176, 7.84, 2.434], [8.586, 2.889, 8.926], [7.719, 7.535, 3.739], [7.878, 10.764, 3.932], [7.343, 8.119, 2.054], [3.171, 5.34, 1.202], [8.381, 5.988, 9.758], [2.607, 10.352, 4.965], [9.521, 6.982, 3.79], [8.647, 7.057, 2.315], [2.134, 7.382, 2.888], [7.618, 9.642, 1.341], [1.822, 0.628, 4.023], [3.875, 7.502, 2.899], [4.343, 10.435, 4.674], [3.219, 10.762, 3.356], [2.376, 4.586, 2.572], [3.018, 7.054, 1.436], [3.16, 5.057, 4.091], [4.569, 6.103, 3.663]], "H": [[7.47, 0.641, 4.641], [4.442, 8.519, 2.978], [6.996, 9.855, 0.352], [1.643, 3.091, 4.631], [8.433, 4.609, 5.777], [9.965, 1.01, 3.205], [0.448, 9.9, 2.33], [1.816, 3.502, 2.396], [0.737, 0.535, 3.602], [8.865, 7.802, 5.995], [9.262, 8.223, 0.166], [9.694, 10.806, 0.59], [2.084, 9.322, 5.214], [0.078, 7.456, 1.774], [0.418, 8.469, 4.633], [10.635, 8.699, 6.791], [0.759, 5.907, 1.156], [3.166, 10.083, 2.261], [6.005, 1.246, 5.684], [2.872, 7.811, 0.536], [5.474, 0.835, 2.715], [5.709, 9.699, 2.928], [4.956, 9.443, 4.805], [4.819, 3.217, 4.096], [9.854, 10.445, 5.464], [3.218, 4.423, 5.074], [2.875, 1.882, 2.025], [3.103, 4.759, 0.172], [1.567, 8.395, 2.942], [6.838, 9.211, 5.469]], "Si": [[6.338, 6.377, 4.554], [0.115, 7.67, 9.936], [8.01, 3.503, 3.081], [9.821, 8.551, 8.075], [6.613, 2.944, 8.683], [10.276, 2.41, 6.022], [7.148, 4.279, 5.072], [8.244, 5.264, 1.539], [3.702, 3.414, 7.199], [1.36, 8.151, 7.677], [5.586, 4.466, 10.166], [6.12, 7.028, 0.887], [4.361, 6.583, 9.474], [0.559, 4.688, 9.331], [7.205, 10.8, 7.319], [10.745, 5.474, 4.33], [9.132, 2.439, 10.8], [4.4, 4.367, 2.537], [2.746, 7.095, 6.163], [5.62, 0.722, 8.958], [2.04, 5.11, 7.187], [2.097, 6.43, 9.278], [10.195, 3.228, 3.782], [4.008, 10.316, 7.852], [9.147, 10.531, 9.073], [7.019, 9.388, 9.173], [1.738, 10.287, 8.507], [5.514, 2.904, 0.983], [3.372, 10.094, 0.425], [1.103, 9.98, 10.715], [7.541, 1.909, 1.513], [8.927, 1.432, 7.644], [3.624, 2.805, 9.434], [4.415, 1.153, 10.897], [5.061, 8.621, 10.473], [0.268, 1.268, 0.03], [10.201, 4.467, 0.591], [0.883, 1.173, 7.27], [6.237, 6.631, 6.858], [4.442, 7.958, 7.531], [1.301, 2.465, 9.263], [0.372, 2.872, 1.762], [9.234, 4.712, 8.416], [5.831, 4.282, 6.974], [10.72, 4.684, 6.568], [7.891, 7.297, 8.376]]}}, "structure_relaxed_by_dft": {"cubic_cell_side_angstrom": 10.974, "positions_angstrom": {"B": [[3.035, 1.464, 3.113], [4.116, 2.241, 4.244], [9.35, 0.031, 3.004], [4.545, 6.316, 1.846], [2.166, 0.9, 5.746], [10.407, 8.537, 4.032], [7.817, 0.093, 2.177], [2.381, 2.169, 4.582], [3.562, 1.923, 5.856], [7.571, 9.213, 4.492], [1.723, 6.03, 1.867], [10.327, 9.58, 2.568], [9.981, 5.834, 10.147], [8.929, 8.247, 4.868], [3.017, 6.772, 4.251], [9.19, 10.317, 1.463], [9.341, 9.948, 4.479], [3.719, 0.185, 6.089], [4.949, 1.04, 5.189], [9.048, 8.527, 1.337], [1.652, 5.829, 3.617], [7.13, 5.579, 10.943], [6.868, 9.705, 2.866], [4.607, 0.772, 3.482], [10.229, 7.837, 2.459], [8.515, 2.906, 8.934], [7.762, 7.546, 3.757], [7.872, 10.786, 3.879], [7.369, 8.113, 2.078], [3.175, 5.368, 1.207], [8.312, 5.901, 9.82], [2.626, 10.339, 4.984], [9.569, 7.013, 3.828], [8.688, 7.062, 2.349], [2.144, 7.407, 2.91], [7.652, 9.605, 1.315], [1.796, 0.607, 4.037], [3.888, 7.513, 2.922], [4.357, 10.423, 4.647], [3.19, 10.733, 3.353], [2.377, 4.61, 2.579], [3.024, 7.092, 1.464], [3.172, 5.063, 4.108], [4.591, 6.105, 3.681]], "H": [[7.478, 0.688, 4.572], [4.453, 8.533, 3.006], [7.08, 9.794, 0.269], [1.653, 3.106, 4.607], [8.421, 4.611, 5.836], [9.974, 1.026, 3.135], [0.461, 9.89, 2.211], [1.863, 3.495, 2.366], [0.7, 0.482, 3.641], [8.891, 7.945, 6.014], [9.335, 8.231, 0.186], [9.664, 10.77, 0.483], [2.1, 9.316, 5.286], [0.132, 7.454, 1.801], [0.453, 8.561, 4.63], [10.753, 8.153, 6.832], [0.77, 5.912, 1.174], [3.102, 10.025, 2.284], [6.026, 1.281, 5.624], [2.898, 7.847, 0.547], [5.429, 0.828, 2.632], [5.702, 9.756, 2.825], [4.985, 9.433, 4.764], [4.796, 3.22, 4.04], [9.829, 10.525, 5.417], [3.229, 4.412, 5.087], [2.835, 1.859, 2.004], [3.092, 4.815, 0.158], [1.58, 8.425, 2.985], [6.842, 9.261, 5.449]], "Si": [[6.391, 6.357, 4.535], [0.018, 7.669, 10.004], [8.073, 3.447, 3.11], [9.767, 8.458, 8.1], [6.539, 3.055, 8.685], [10.238, 2.347, 6.065], [7.177, 4.263, 5.059], [8.259, 5.252, 1.624], [3.695, 3.405, 7.172], [1.251, 8.087, 7.618], [5.456, 4.575, 10.128], [6.123, 7.044, 0.93], [4.264, 6.672, 9.431], [0.567, 4.632, 9.585], [6.999, 10.828, 7.406], [10.761, 5.465, 4.365], [9.112, 2.463, 10.792], [4.406, 4.394, 2.548], [2.737, 7.082, 6.157], [5.468, 0.832, 9.051], [2.035, 5.103, 7.2], [2.012, 6.37, 9.294], [10.251, 3.206, 3.831], [3.984, 10.316, 7.851], [9.228, 10.534, 8.983], [7.093, 9.348, 9.25], [1.669, 10.221, 8.435], [5.521, 3.004, 1.016], [3.399, 10.037, 0.41], [1.113, 9.984, 10.679], [7.527, 1.93, 1.492], [8.733, 1.46, 7.585], [3.7, 2.801, 9.428], [4.386, 1.19, 0.072], [5.101, 8.599, 10.472], [0.241, 1.264, 0.051], [10.183, 4.392, 0.687], [0.938, 1.178, 7.277], [6.188, 6.675, 6.802], [4.413, 7.979, 7.493], [1.347, 2.445, 9.306], [0.406, 2.816, 1.837], [9.33, 4.685, 8.433], [5.797, 4.292, 6.905], [10.754, 4.636, 6.57], [7.881, 7.144, 8.331]]}}, "run_times": ["melt and quenches on learned NEPs in LAMMPS, and an anneal on PET-MAD-S 1.6, 6 runs (119 to 123 atoms): 4,794 to 7,134 s each on 4 vCPUs (AMD EPYC, Intel Xeon).", "r²SCAN+rVV10 relaxation in VASP, 6 runs (119 to 123 atoms): 498 to 780 s each on 16 vCPUs (AMD EPYC, Intel Xeon).", "r²SCAN response to a field in VASP, 4 runs (119 to 123 atoms): 856 to 1,362 s each on 16 vCPUs (AMD EPYC).", "r²SCAN+rVV10 force constants in VASP, with no result: 360 s on 16 vCPUs (AMD EPYC).", "r²SCAN+rVV10 elastic constants in VASP, 5 runs (119 to 123 atoms): 629 to 1,129 s each on 16 vCPUs (AMD EPYC).", "HSE06 levels in VASP, 4 runs (119 to 123 atoms): 54 to 97 s each on 16 vCPUs (AMD EPYC, Intel Xeon).", "r²SCAN optical spectrum in VASP, 4 runs (119 to 123 atoms): 196 to 411 s each on 16 vCPUs (AMD EPYC, Intel Xeon).", "r²SCAN+rVV10 force constants in VASP, 3 runs (119 to 123 atoms): 331 to 558 s each on 16 vCPUs (AMD EPYC, Intel Xeon).", "r²SCAN+rVV10 elastic constants in VASP, with no result: 337 s on 16 vCPUs (AMD EPYC)."]}